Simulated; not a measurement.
{"formula": "EuGeF6", "space_group": "Fm-3m", "property": "band gap and magnetic moments under pressure", "method": {"name": "r²SCAN, from cells of slightly less and more volume with the shape and atoms relaxed, at 0 K", "program": "dft", "known_error": "In our tests of r²SCAN on nine mostly stiff crystals without moments, the gap's dE/d ln V was on average 1.0 eV from the measured one and its dE/dP 7 meV per GPa, though a soft crystal's error per GPa can be many times that, and those tests say nothing of a magnet's slopes."}, "notes": ["The remaining notes are on the crystal's structure and ground state.", "r²SCAN can make the volume of a compound of divalent Eu 5% too small.", "Going by its formulas, the lowest mixture of competing phases holds more trivalent Eu than the crystal does. r²SCAN binds that ion too weakly, and so puts the crystal too low against that mixture, by up to about 50 meV per atom.", "r²SCAN puts europium's filled 4f states too high, so the real gap may be much wider than r²SCAN's.", "r²SCAN can choose the wrong magnetic order, or give one to a crystal that really has none."], "structure": {"cell": {"a": 8.434}, "sites": [["Eu", "4a", 0, 0, 0], ["Ge", "4b", 0.5, 0.5, 0.5], ["F", "24e", 0.2862, 0, 0]], "relaxed_in": "r²SCAN", "starting_structure": "a calculated one, made by putting other elements into a structure from the Materials Project or the Crystallography Open Database and relaxing it with the learned potential PET-OMat"}, "values": {"gap_slope_with_pressure_meV_per_GPa": -50.8, "gap_slope_with_log_volume_eV": 2.91, "least_direct_gap_slope_with_log_volume_eV": 2.9, "log_moment_slope_with_log_volume": 0.0, "hydrostatic_bulk_modulus_GPa": 57.3}, "ground_state": {"method": "r²SCAN", "program": "dft", "energy_above_hull_meV_per_atom": 42, "band_gap_eV": 0.24, "magnetic_order": "ferromagnetic"}, "notes_on_the_results": {"notes": ["With 1% less and more volume (steps of 0.01 in ln V), and the shape and atoms relaxed, in the same magnetic order, the pressure changes by +0.59 and −0.55 GPa, which is a bulk modulus of 57.3 GPa.", "The r²SCAN gap changes by −28 meV when squeezed and by +30 meV when stretched, so dE/d ln V is 2.91 eV and dE/dP is −50.8 meV per GPa.", "The gap stays direct, so the least direct gap has nearly the same slope.", "The integral of the spin density's size, which is 0.88 μB per atom, changes by 0.00% when squeezed and by 0.00% when stretched, so d ln m/d ln V is 0.00. The net moment doesn't change.", "The remaining notes are on the crystal's structure and ground state.", "Another structure of this formula, one built by analogy with a form of BaGeF₆, in space group R-3m, lies 39 meV per atom below the crystal."]}, "run_times": {"this_property": ["r²SCAN relaxation in a fixed cell, 3 runs (8 atoms, 7×7×7 k-mesh, spin-polarised): from 5 s (3 steps) to 16 s (2 steps) on 16 vCPUs, summing to 29 s.", "r²SCAN single point with band energies, 3 runs (8 atoms, 7×7×7 k-mesh, bands at 48 k-points, spin-polarised): 17 to 22 s each on 4 vCPUs (Intel Xeon), summing to 61 s.", "Together these used 12 vCPU-minutes."]}}